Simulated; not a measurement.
{"formula": "AgHgSBr", "space_group": "Pmma", "property": "refractive index and optical absorption", "method": {"name": "r²SCAN+rVV10 by independent particles, moved to HSE06's gap, without excitons, local fields, phonons or spin–orbit coupling", "program": "dft", "known_error": "In our tests on 54 crystals with direct gaps over 1.2 eV, it missed the refractive index measured below the gap by 3% on average, while Abbe numbers were about a quarter too high, and absorption near the edge was often only half the measured."}, "notes": ["If p, d or f levels of Hg form a band edge, spin–orbit coupling mixes them, which can brighten a weak or forbidden transition, though not one that parity forbids, and can shrink the spread between polarisations.", "The onsets share the error of HSE06's gap. In our tests on 80 compounds of Cu or Ag, HSE06 missed the measured gap by 0.35 eV on average, and was usually too narrow.", "Coordinates of k are in the reciprocal axes of the conventional cell.", "The remaining notes are on the crystal's structure and ground state.", "A real form can lie above another if it is made at high pressure or temperature. DFT can also misrank two forms, as r²SCAN puts rutile above anatase, and hcp Co above bcc.", "r²SCAN+rVV10 puts Cu's and Ag's filled d levels too high, so such a compound's gap is typically 0.6 to 1.1 eV too narrow, and can close."], "caution": "The crystal's structure or ground state is in some doubt; see the notes after the results.", "structure": {"cell": {"a": 9.209, "b": 4.711, "c": 9.61}, "sites": [["Ag", "4i", 0.0864, 0, 0.2898], ["Hg", "2b", 0, 0.5, 0], ["Hg", "2f", 0.25, 0.5, 0.7277], ["S", "4j", -0.008, 0.5, 0.7521], ["Br", "2e", 0.25, 0, 0.0109], ["Br", "2e", 0.25, 0, 0.5259]], "relaxed_in": "r²SCAN+rVV10", "starting_structure": "a measured one from the Crystallography Open Database"}, "values": {"refractive_index_at_long_wavelengths": 2.32, "electronic_permittivity": 5.38, "refractive_index_at_589_nm": 2.46, "refractive_index_at_589_nm_by_polarisation": {"along a": 2.49, "along b": 2.38, "along c": 2.5}, "birefringence_at_long_wavelengths": 0.106, "birefringence_at_589_nm": 0.125, "abbe_number": null, "onset_of_direct_absorption_at_1_per_μm_eV": 2.71, "onset_above_band_gap_eV": 0.32, "onset_of_direct_absorption_at_10_per_μm_eV": 3.67, "direct_absorption_at_589_nm_per_μm": 0, "efficiency_of_an_ideal_solar_cell_0.5_μm_thick_by_direct_absorption_percent": 7.1}, "ground_state": {"method": "r²SCAN+rVV10", "program": "dft", "energy_above_hull_meV_per_atom": 10, "magnetic_order": "none"}, "notes_on_the_results": {"notes": ["Every transition is moved up by 0.76 eV, which makes the least direct gap 2.69 eV, as in HSE06. The band gap in HSE06 is 2.39 eV, and without phonons nothing is absorbed between the two.", "The transition across r²SCAN+rVV10's least direct gap, at a point near k = (0.03, 0.06, 0), is weak: its Kane energy 2|p|²/m is 0.60 eV, as a mean over polarisations (0.45 along a, 1.4 along b and 0.00 along c). The first transition at that point whose mean Kane energy is 1 eV or more lies 0.34 eV higher.", "Some polarisation reaches 1 per μm at 2.69 eV, and at 2.92 eV all of them do, a spread of 0.23 eV. By axis, it is first reached at 2.70 eV along a, 2.69 eV along b and 2.92 eV along c.", "Up to 10 eV, the mean ε₂, smoothed, has peaks of 3.9 at 4.2 eV, 7.5 at 5.5 eV and 6.9 at 7.4 eV.", "The mean index rises by 0.1388 from 656 to 486 nm, for an Abbe number of 10.5, which doesn't count, since the crystal absorbs at or near those wavelengths.", "Sunlight (AM1.5G) offers 7.6 mA/cm² above the band gap of 2.39 eV, of which a film 500 nm thick on a mirror, with no reflection at its front, absorbs 3.7 by direct transitions. With only the radiative loss of a perfect absorber with that gap, a film's efficiency would be 7.1%.", "The remaining notes are on the crystal's structure and ground state.", "The crystal lies 10 meV per atom above another structure of this formula, one from our own calculations in space group Pbam."]}, "run_times": {"this_property": ["HSE06 single point with band energies (16 atoms, 45 k-points, bands at 11 k-points): 60 s on 16 vCPUs (AMD EPYC).", "r²SCAN+rVV10 single point with independent-particle optics, 2 runs (16 atoms, 54 k-points): 46 s (1 k-point for the optics, 29 empty bands) and 11 min (76 empty bands) on 4 vCPUs (Intel Xeon 6975P-C).", "Together these used 64 vCPU-minutes."]}}